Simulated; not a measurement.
{"formula": "NpB2C", "space_group": "R-3m", "property": "electric field gradients and quadrupole couplings", "method": {"name": "r²SCAN", "program": "dft", "known_error": "In our tests on 74 crystals, none a known magnet or with a U, 83 quadrupole couplings lay typically 10% from the measured ones, but small ones can be far off, and in four salts with nearly degenerate d orbitals Fe's Mössbauer splittings were mostly 1.6 to 3 times too large."}, "notes": ["The gradients are for atoms at rest. Vzz is the tensor's principal value of largest size. A coupling is the size of eQVzz/h, for the isotope's tabulated quadrupole moment Q (Stone, IAEA, INDC(NDS)-0833, 2021). A site's number counts its element's sites in the structure's order.", "Spin–orbit coupling is left out, which can move the gradients at and beside Np. In our tests it moved some heavy elements' by next to nothing, and Bi's in Bi₂Se₃ by over half.", "The remaining notes are on the crystal's structure and ground state.", "A partly filled 5f shell has several states in r²SCAN, and a calculation can end in one that is up to 0.1 eV per atom above the lowest, with another gap and another ranking of the magnetic orders. In our tests, r²SCAN's volumes for metals with moments on uranium, plutonium or americium ran from 6% too small to 15% too large.", "The ground state's moments on neptunium are the spins alone, without the orbital moments that spin–orbit coupling brings. The real moments on neptunium, and their order, may be quite different, and in many such metals they vanish.", "DFT can miss strong correlation in the 5f bands of neptunium, so the real states at the Fermi level may be quite different.", "r²SCAN can give a metal moments that are too large, or that the real one lacks, and can choose the wrong order."], "caution": "Some of these results are doubtful; see the notes after them.", "structure": {"cell": {"a": 6.566, "c": 10.968}, "sites": [["Np", "3a", 0, 0, 0], ["Np", "6c", 0, 0, 0.3133], ["B", "18g", 0.2739, 0, 0.5], ["C", "9d", 0.5, 0, 0.5]], "relaxed_in": "r²SCAN", "starting_structure": "a calculated one from the Materials Project"}, "values": {"sites": {"Np1": {"Vzz_1e21_V_per_m2": null}, "Np2": {"Vzz_1e21_V_per_m2": null}, "B": {"Vzz_1e21_V_per_m2": 1.03, "asymmetry": 1.0, "isotope": "11B", "quadrupole_coupling_size_MHz": 1.01, "highest_NQR_line_MHz": 0.581}, "C": {"Vzz_1e21_V_per_m2": 2.79, "asymmetry": 0.73}}}, "ground_state": {"method": "r²SCAN", "program": "dft", "energy_above_hull_meV_per_atom": 0, "magnetic_order": "antiferromagnetic"}, "notes_on_the_results": {"notes": ["In 10²¹ V/m², Vzz comes out as −20.5 (asymmetry 0.03) at Np1 and −21.9 (asymmetry 0.10) at Np2. That isn't given as a value, since the f shell may be partly filled, and this calculation can't be relied on for which of its orbitals are filled.", "By Löwdin's projections, B's p orbital along the axis of Vzz holds 0.78 electrons, and the two across it 0.83 each on average. These counts move charge from anions to cations, so they compare only between sites with like neighbours, and to about 0.03 electron. In our tests an imbalance of under 0.2 electron followed the gradient poorly.", "At C, a coarser mesh of k-points may change the gradient by up to a quarter, or by 0.04 × 10²¹ V/m² where it is small.", "The gradients are those of the magnetic state, whose order, uneven filling of the orbitals or slight distortion can give a site a gradient or an asymmetry that the structure's symmetry forbids. Where it makes a site's atoms differ, the largest is given. Vzz runs from ±0.97 to 1.03 at B and from +2.61 to +2.79 at C. An NQR line leaves out the hyperfine field of that order, which would split it.", "Where the asymmetry is near 1, Vzz's sign and axis say little.", "The remaining notes are on the crystal's structure and ground state.", "In its magnetic order, a distortion shifts atoms by up to 0.02 Å, which is averaged out in the structure that is given."]}, "run_times": {"this_property": ["r²SCAN single point with electric field gradients, 2 runs (24 atoms, spin-polarised): 83 s (320 k-points) and 2.4 min (672 k-points) on 16 vCPUs (AMD EPYC).", "r²SCAN single point (24 atoms, 320 k-points, spin-polarised): 91 s on 16 vCPUs (AMD EPYC).", "Together these used 85 vCPU-minutes."]}}